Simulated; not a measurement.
{"formula": "Au5Zn", "space_group": "P4/mmm", "property": "optical response and colour of a metal", "method": {"name": "r²SCAN", "program": "dft", "known_error": "In our tests on 21 metals, its reflectance near 633 nm missed the measured one by 4 percentage points in the median, but by 19 to 28 in copper, TiN and AuAl₂, and in an earlier test by 38 in VN."}, "notes": ["The spectrum is that of independent particles, without local fields or spin–orbit coupling. The free electrons' damping isn't calculated, but taken as 0.1 eV. The transitions between bands are smeared by 0.1 eV, and their lifetimes, which would smooth peaks and dips, are left out.", "A reflectance is a flat surface's at normal incidence, and the colour is that of its mirror reflection in daylight. They and ε are means over polarisations. The film is free-standing and has that mean ε, and the sunlight is AM1.5G. The sphere is far smaller than the wavelength, and a value for a range is a mean over photon energy.", "r²SCAN puts the filled d bands of Au too high, so any transitions from them begin too low, in a true metal by some tenths of an eV.", "The lowest plasmon is taken as the first energy at which ε₁ rises through zero with an ε₂ under 2, or under 5 if that zero is sharp."], "caution": "The crystal's structure or ground state is in some doubt; see the notes after the results.", "structure": {"cell": {"a": 2.935, "c": 11.788}, "sites": [["Au", "1a", 0, 0, 0], ["Au", "2g", 0, 0, 0.3515], ["Au", "2h", 0.5, 0.5, 0.1732], ["Zn", "1d", 0.5, 0.5, 0.5]], "relaxed_in": "r²SCAN", "starting_structure": "a calculated one from the Alexandria database"}, "values": {"unscreened_plasma_energy_of_free_electrons_eV": 8.17, "least_unscreened_plasma_energy_over_polarisations_eV": 7.95, "polarisation_of_plasmon_and_onset": "none, as they are those of the mean ε", "lowest_plasmon_eV": null, "interband_onset_eV": null, "reflectance_percent": {"450 nm": 49, "550 nm": 74, "633 nm": 91, "650 nm": 92}, "permittivity_at_633_nm": {"ε1": -15, "ε2": 3.1}, "interband_ε2": {"0.5 eV": 65, "0.75 eV": 40, "1 eV": 21, "1.25 eV": 8.9, "1.5 eV": 5.0, "2 eV": 2.1, "3 eV": 7.4, "5 eV": 4.6}, "plasmonic_quality_−ε1/ε2_at_633_nm": 5.0, "colour_CIELAB": {"L*": 89, "a*": 8, "b*": 23, "C*": 25}, "sunlight_absorbed_by_an_opaque_piece_percent": 18, "daylight_through_a_10_nm_film_percent": 55, "width_of_hyperbolic_range_eV": 0.0, "absorption_of_a_small_sphere_in_water_um2_per_um3": {"400 to 700 nm": 30, "700 to 1350 nm": 0.94}, "mean_interband_ε2_from_800_to_2500_nm": 24}, "ground_state": {"method": "r²SCAN", "program": "dft", "energy_above_hull_meV_per_atom": 16, "magnetic_order": "none"}, "notes_on_the_results": {"notes": ["The free electrons' plasma energy is 8.17 eV (8.3 across c and 7.9 along c). The mean ε₁ first rises through zero at 5.28 eV, but with an ε₂ of 4.4 that is too damped to count as a plasmon. With such a loss a zero counts only if its width is under a fifth of its energy, and this one's width is more than that energy. The mean ε has no plasmon up to 23 eV.", "Up to 8 eV, the mean ε₂ of the transitions between bands has a local peak of 7.5 at 2.9 eV. It is already over 1 at 0.3 eV, the lowest energy that is looked at, so no onset is given.", "Between 0.5 and 5 eV, a small sphere of it in water absorbs with its most prominent peak at 2.39 eV, where its cross-section for each volume is 48 μm² per μm³ and ε is −4.5 + 4.4i for the polarisation that absorbs most. By 5 eV that cross-section has risen further, to 78. The sphere's plasmon needs ε₁ near −3.5 and a small ε₂.", "From 5.12 eV to 5.40 eV, ε₁ is negative for one polarisation and positive for another, and that is the widest of several such stretches. But to count as hyperbolic it has to be larger in size than ε₂ in both, and no such range is 0.05 eV wide. Within that stretch it comes nearest at 5.33 eV, where ε is 0.15 + 4.6i across c and −0.14 + 4.0i along c.", "The remaining notes are on the crystal's structure and ground state.", "Another structure of this formula, one from Alexandria in space group Cmmm, lies 6 meV per atom below the crystal."]}, "run_times": {"this_property": ["r²SCAN single point with independent-particle optics (6 atoms, 576 k-points, 288-point k-mesh for the optics, 87 bands, k·p interpolation between the k-points): 66 s on 4 vCPUs (AMD EPYC)."]}}